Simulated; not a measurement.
{"formula": "NaTlPo", "space_group": "P4/nmm", "property": "relaxed structure and formation energy", "method": {"name": "r²SCAN+rVV10", "program": "our DFT code", "known_error": "On compounds with a large volume per atom in our tests, it missed measured formation enthalpies by 0.06 eV per atom and volumes by 1.7% on average."}, "notes": ["A learned potential took the relaxation's first steps, and DFT finished it. No distortion of lower symmetry was looked for, except any that an order of spins or orbitals brings, so the crystal may be unstable against one.", "The values with spin–orbit coupling rest on a further run, with no atom moved. All the others leave it out. In our tests on six compounds, our DFT code and VASP differed by 0.01 eV per atom on average in the coupling's effect on the formation energy.", "The hull is built from a list of measured and predicted phases of these elements, in the same method. Most of those were relaxed by a learned potential and then loosely by DFT, which in a few left the potential's cell as it was.", "Without spin–orbit coupling, which lowers free atoms of Tl, Pb, Bi and Po, the cohesive energy is too high.", "The density takes Po's mass number as 209.", "Our list of phases has no other structure of this formula, so none was compared.", "Nearly all the compounds of Po from which the hull is built are copies of like elements' compounds, so a missing competing phase is likelier than usual.", "Polonium has no stable isotope, so this crystal is radioactive.", "Its two gaps alone don't show whether spin–orbit coupling has inverted the bands.", "Without spin–orbit coupling, the gap in r²SCAN+rVV10 of a compound of Pb, Bi or Po can be far wider than the real one, as it is in PbTe and Bi₂Te₃.", "With spin–orbit coupling a gap in r²SCAN+rVV10 is usually too narrow, unless the bands are inverted, so it needn't be nearer the real one than the gap without."], "structure": {"origin_choice": 2, "cell": {"a": 5.126, "c": 7.626}, "sites": [["Na", "2a", 0.75, 0.25, 0], ["Tl", "2c", 0.25, 0.25, 0.3323], ["Po", "2c", 0.25, 0.25, 0.753]], "relaxed_in": "r²SCAN+rVV10", "before_relaxation": {"source": "a guess, made by putting other elements into another crystal's structure, with its cell estimated from like compounds, by learned potentials and a fit to DFT's volumes", "space_group": "P4/nmm", "origin_choice": 2, "cell": {"a": 5.249, "c": 7.74}, "sites": [["Na", "2a", 0.75, 0.25, 0], ["Tl", "2c", 0.25, 0.25, 0.3415], ["Po", "2c", 0.25, 0.25, 0.7628]]}}, "values": {"formation_energy_eV_per_atom": -0.565, "energy_above_hull_meV_per_atom": 23, "cohesive_energy_eV_per_atom": 2.54, "band_gap_eV": 1.06, "gap_is_direct": false, "least_direct_gap_eV": 1.25, "density_g_per_cm3": 7.23, "volume_Å3_per_atom": 33.39, "magnetic_order": "none", "formation_energy_with_spin_orbit_eV_per_atom": -0.485, "band_gap_with_spin_orbit_eV": 0.57, "least_direct_gap_with_spin_orbit_eV": 0.79, "dimensions_of_bonding": 3, "is_polar": false, "nearest_neighbours_Å": {"Na–Po": 3.18, "Tl–Po": 3.21}, "neighbours": {"Na": "4 Po at 3.18 Å, 4 Tl at 3.60 Å and 4 Na at 3.62 Å [cuboctahedron]", "Tl": "5 Po (1 at 3.21 and 4 at 3.68 Å) and 4 Na at 3.60 Å", "Po": "4 Na at 3.18 Å and 5 Tl (1 at 3.21 and 4 at 3.68 Å)"}, "lowest_mixture_of_other_formulas": [{"formula": "Na2Po", "space_group": "Fm-3m", "share_of_atoms": 0.5, "formation_energy_eV_per_atom": -0.943, "structure_is_by_analogy": true}, {"formula": "Tl2Po", "space_group": "P31m", "share_of_atoms": 0.5, "formation_energy_eV_per_atom": -0.234, "structure_is_by_analogy": true}], "energy_above_that_mixture_meV_per_atom": 23}, "notes_on_the_results": {"notes": ["The formation energy is relative to bcc Na, hcp Tl and simple cubic Po.", "The relaxed crystal is itself among the listed phases, one built by analogy with a form of NaTlTe.", "No moments survive from a start with parallel spins.", "The band gap is indirect, from a point near k = (0.4, 0, 0.04) to a point near k = (0.41, 0, 0.5). The least direct gap lies at a point near k = (0.4, 0, 0.5). Here k is in the reciprocal axes of the conventional cell."]}, "run_times": {"relaxation_and_ground_state": ["The learned potential PET-MAD, first guess at the structure, which DFT may not use (6 atoms): 11 s on 4 vCPUs (Intel Xeon).", "Our DFT code, r²SCAN+rVV10 single point, 2 runs (6 atoms): 9 s (36 k-points) and 27 s (75 k-points, spin-polarised) on 4 vCPUs (Intel Xeon).", "Our DFT code, r²SCAN+rVV10 relaxation, 2 runs (6 atoms, 13 steps): 2.6 min (75 k-points) and 3.2 min (192 k-points) on 4 vCPUs (Intel Xeon).", "Our DFT code, r²SCAN+rVV10 single point with band energies, 4 runs (6 atoms, 75 k-points): from 13 s (bands at 14 k-points) to 20 s (bands at 41 k-points) on 4 vCPUs (Intel Xeon), summing to 66 s.", "Our DFT code, r²SCAN+rVV10+SOC single point with band energies (6 atoms, 36 k-points, bands at 13 k-points): 65 s on 4 vCPUs (Intel Xeon).", "Our DFT code, r²SCAN+rVV10+SOC single point with band energies (6 atoms, 36 k-points, with a search for the band edges over many further k-points): 87 s on 16 vCPUs (AMD EPYC).", "Together these used 58 vCPU-minutes."]}}